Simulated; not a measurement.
{"formula": "PdPtCuAl", "space_group": "Pmmm", "property": "electric field gradients and quadrupole couplings", "method": {"name": "r²SCAN", "program": "our DFT code", "known_error": "These runs use's own PAW data, which differ from the ground state's."}, "notes": ["The gradients are for atoms at rest. Vzz is the tensor's principal value of largest size. A coupling is the size of eQVzz/h, for the isotope's tabulated quadrupole moment Q (Stone, IAEA, INDC(NDS)-0833, 2021).", "Spin–orbit coupling is left out, which can move the gradients at and beside Pt. In our tests it moved some heavy elements' by next to nothing, and Bi's in Bi₂Se₃ by over half.", "We haven't compared a gradient at Pt with measurement, so the known error doesn't cover it."], "caution": "Some of these results are doubtful; see the notes after them.", "values": {"sites": {"Pd": {"Vzz_1e21_V_per_m2": -8.24, "asymmetry": 0.56, "isotope": "105Pd", "quadrupole_coupling_size_MHz": 131, "highest_NQR_line_MHz": 37.4}, "Pt": {"Vzz_1e21_V_per_m2": -18.4, "asymmetry": 0.64, "Vzz_axis": "along c"}, "Cu": {"Vzz_1e21_V_per_m2": -3.12, "asymmetry": 0.24, "isotope": "63Cu", "quadrupole_coupling_size_MHz": 16.6, "highest_NQR_line_MHz": 8.38}, "Al": {"Vzz_1e21_V_per_m2": 0.62, "asymmetry": 0.17, "isotope": "27Al", "quadrupole_coupling_size_MHz": 2.21, "highest_NQR_line_MHz": 0.661}}}, "structure": {"cell": {"a": 3.455, "b": 3.957, "c": 3.996}, "sites": [["Pd", "1a", 0, 0, 0], ["Pt", "1g", 0, 0.5, 0.5], ["Cu", "1f", 0.5, 0.5, 0], ["Al", "1d", 0.5, 0, 0.5]], "relaxed_in": "r²SCAN", "starting_structure": "a calculated one from the Alexandria database"}, "ground_state": {"method": "r²SCAN", "program": "our DFT code", "energy_above_hull_meV_per_atom": 7, "magnetic_order": "none"}, "notes_on_the_results": {"notes": ["By Löwdin's projections in our DFT code, Pt's d orbitals hold 9.13 electrons, and dxy + dx²−y² − (dxz + dyz)/2 − dz² is −0.06, with z along the axis of Vzz. These counts move charge from anions to cations, so they compare only between sites with like neighbours, and to about 0.03 electron. A positive imbalance makes Vzz more positive, but uneven p orbitals, which aren't counted, often outweigh it.", "The gradient at Pd and Pt is what is left of large parts that cancel. In our repeats of gradients over 0.3 × 10²¹ V/m² that passed our other checks, our DFT code's and VASP's sizes differed by over a quarter at 3 of 36 sites of Pd.", "At Pd, Cu and Al, a coarser mesh of k-points may change the gradient by up to a quarter, or by 0.04 × 10²¹ V/m² where it is small."]}, "run_times": {"this_property": ["Our DFT code, r²SCAN single point with electric field gradients (4 atoms, 18,400 k-points): 4.1 min on 4 vCPUs (Intel Xeon).", "Our DFT code, r²SCAN single point with electric field gradients on a coarser k-mesh as a check (4 atoms, 7,140 k-points): 54 s on 4 vCPUs (Intel Xeon).", "Our DFT code, r²SCAN single point (4 atoms, 3,696 k-points): 36 s on 4 vCPUs (AMD EPYC).", "Together these used 22 vCPU-minutes."]}}